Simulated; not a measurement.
{"formula": "Sc3Hf2NbN6", "space_group": "C2/m", "property": "electric field gradients and quadrupole couplings", "method": {"name": "r²SCAN", "program": "dft", "known_error": "In our tests on 74 crystals, 83 quadrupole couplings of various elements lay typically 10% from the measured ones, and within 25% four times in five, though small ones can be far off."}, "notes": ["The gradients are for atoms at rest. Vzz is the tensor's principal value of largest size. A coupling is the size of eQVzz/h, for the isotope's tabulated quadrupole moment Q (Stone, IAEA, INDC(NDS)-0833, 2021). A site's number counts its element's sites in the structure's order.", "Spin–orbit coupling is left out, which can move the gradients at and beside Hf. In our tests it moved some heavy elements' by next to nothing, and Bi's in Bi₂Se₃ by over half."], "caution": "Some of these results are doubtful; see the notes after them.", "values": {"sites": {"Sc1": {"Vzz_1e21_V_per_m2": 0.51, "asymmetry": 0.75, "isotope": "45Sc", "quadrupole_coupling_size_MHz": 2.69, "highest_NQR_line_MHz": 0.542}, "Sc2": {"Vzz_1e21_V_per_m2": 0.32, "asymmetry": 0.41, "isotope": "45Sc", "quadrupole_coupling_size_MHz": 1.68, "highest_NQR_line_MHz": 0.353}, "Hf": {"Vzz_1e21_V_per_m2": -2.26, "asymmetry": 0.11, "isotope": "177Hf", "quadrupole_coupling_size_MHz": 184, "highest_NQR_line_MHz": 39.5}, "Nb": {"Vzz_1e21_V_per_m2": 0.83, "asymmetry": 0.61, "Vzz_axis": "at 77° to its shortest bond (to N)", "isotope": "93Nb", "quadrupole_coupling_size_MHz": 6.45, "highest_NQR_line_MHz": 1.04}, "N1": {"Vzz_1e21_V_per_m2": 0.83, "asymmetry": 0.28, "isotope": "14N", "quadrupole_coupling_size_MHz": 0.409, "highest_NQR_line_MHz": 0.336}, "N2": {"Vzz_1e21_V_per_m2": 0.83, "asymmetry": 0.21, "isotope": "14N", "quadrupole_coupling_size_MHz": 0.411, "highest_NQR_line_MHz": 0.33}}}, "structure": {"cell": {"a": 5.484, "b": 9.498, "c": 5.514, "beta": 109.43}, "sites": [["Sc", "2a", 0, 0, 0], ["Sc", "4g", 0, 0.3341, 0], ["Hf", "4h", 0, 0.167, 0.5], ["Nb", "2d", 0, 0.5, 0.5], ["N", "4i", 0.2452, 0, 0.7489], ["N", "8j", 0.2493, 0.1686, 0.2535]], "relaxed_in": "r²SCAN", "starting_structure": "a calculated one from the Alexandria database"}, "ground_state": {"method": "r²SCAN", "program": "dft", "energy_above_hull_meV_per_atom": 48, "magnetic_order": "none"}, "notes_on_the_results": {"notes": ["At Nb, a coarser mesh of k-points changes the gradient by 9%.", "By Löwdin's projections, Nb's d orbitals hold 3.86 electrons, and dxy + dx²−y² − (dxz + dyz)/2 − dz² is +0.01, with z along the axis of Vzz. These counts move charge from anions to cations, so they compare only between sites with like neighbours, and to about 0.03 electron. A positive imbalance makes Vzz more positive, but uneven p orbitals, which aren't counted, often outweigh it.", "At Sc1, Sc2, Hf, N1 and N2, a coarser mesh of k-points may change the gradient by up to a quarter, or by 0.04 × 10²¹ V/m² where it is small."]}, "run_times": {"this_property": ["r²SCAN single point with electric field gradients, 2 runs (12 atoms): 13 s (9×9×9 k-mesh) and 23 s (1,584 k-points) on 16 vCPUs (AMD EPYC).", "r²SCAN single point (12 atoms, 800 k-points): 15 s on 16 vCPUs (AMD EPYC).", "Together these used 14 vCPU-minutes."]}}